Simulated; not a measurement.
{"formula": "Li4PdSnO6", "space_group": "C2", "property": "elastic stiffness", "method": {"name": "r²SCAN, from the stresses under strains of about 1% with the atoms relaxed, at 0 K", "program": "dft", "known_error": "In our tests of r²SCAN on semiconductors and insulators without moments, the bulk modulus was typically 6% from the measured one (167 crystals), and the shear modulus 4%, mostly too high (57)."}, "notes": ["The constants are the independent ones, in Voigt's notation, with x along a and y in the plane of a and b.", "The first three moduli are a polycrystal's, as Hill's means of Reuss's and Voigt's bounds, and they give the sound speeds and the Debye temperature. The hydrostatic bulk modulus is a single crystal's, in the limit of zero pressure. The minimum conductivity is Cahill's estimate of what vibrations alone would carry in the same solid fully disordered, at high temperature, and isn't the crystal's.", "An elastically stable crystal can still have unstable vibrations.", "The values leave out spin–orbit coupling.", "The remaining notes are on the crystal's structure and ground state.", "The gap of an oxide of Zn, Cd, In or tetravalent Sn in r²SCAN is often half the real one."], "structure": {"cell": {"a": 5.19, "b": 9.042, "c": 5.132, "beta": 109.05}, "sites": [["Li", "2a", 0, 0, 0], ["Li", "2a", 0, 0.3082, 0], ["Li", "2a", 0, 0.6288, 0], ["Li", "2b", 0, 0.4755, 0.5], ["Pd", "2b", 0, 0.1427, 0.5], ["Sn", "2b", 0, 0.8102, 0.5], ["O", "4c", 0.2275, 0.9797, 0.7379], ["O", "4c", 0.2444, 0.149, 0.2659], ["O", "4c", 0.2432, 0.2983, 0.7339]], "relaxed_in": "r²SCAN", "starting_structure": "a calculated one from the Open Quantum Materials Database"}, "values": {"bulk_modulus_GPa": 105, "shear_modulus_GPa": 59.3, "young_modulus_GPa": 150, "poisson_ratio": 0.26, "elastically_stable": true, "elastic_constants_GPa": {"C11": 239, "C12": 72.6, "C13": 45.3, "C22": 218, "C23": 41.7, "C33": 183, "C44": 43.5, "C55": 47.7, "C66": 73.5, "C15": 15.5, "C25": -22.0, "C35": -1.6, "C46": -21.7}, "density_g_per_cm3": 5.09, "hydrostatic_bulk_modulus_GPa": 103, "bulk_modulus_bounds_GPa": [103, 106], "shear_modulus_bounds_GPa": [53.8, 64.9], "universal_anisotropy_index": 1.1, "bulk_over_shear_modulus": 1.77, "young_moduli_along_x_y_z_GPa": [198, 177, 170], "linear_compressibilities_along_x_y_z_per_TPa": [2.41, 3.06, 4.19], "longitudinal_sound_speed_km_per_s": 6.01, "transverse_sound_speed_km_per_s": 3.41, "mean_sound_speed_km_per_s": 3.8, "debye_temperature_K": 534, "minimum_lattice_thermal_conductivity_W_per_m_K": 1.6}, "ground_state": {"method": "r²SCAN", "program": "dft", "energy_above_hull_meV_per_atom": 0, "magnetic_order": "none"}, "run_times": {"this_property": ["r²SCAN relaxation in a fixed cell for the elastic constants, 9 runs (12 atoms, 180 k-points): from 10 s (2 steps) to 25 s (5 steps) on 16 vCPUs, summing to 2.5 min."]}}